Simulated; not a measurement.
{"film": "amorphous In–Ga–Zn oxide (In:Ga:Zn = 5:1:6)", "defect": "an oxygen vacancy", "method": "Plane-wave PAW DFT in VASP 6.6.1, with the potentials In_d, Ga_d_GW, Zn, O and H, at 450 eV, in a periodic amorphous cell of about 72 metal atoms, made self-consistent at the one k-point (¼, ¼, ¼). Each run begins with a rough one in PBEsol, which in a charged cell gives a BRMIX warning, as it starts from neutral atoms. Every run is a single point at a structure that r²SCAN relaxed in our DFT code, in a cell that a learned potential had quenched. A defect's structure is a minimum from a search about one site. It needn't be the lowest there, nor its charge the stable one. The cell has one defect for about 100 O, and a uniform background cancels any charge. Its O are matched to the perfect film's by the least movement, which also names any vacant site, and a distance from the defect is from the nearest of that site and its H. r²SCAN and LAK are meta-GGAs, and HSE06 is a screened hybrid. A shift is a core electron's binding energy, as XPS sees it, less its element's mean in the perfect cell. An initial-state shift has no hole, and is that of the depth of r²SCAN's 1s level, for the metals too. A shift with the hole comes from the cost in total energy of taking an electron from one atom's O 1s, In 3d, Ga 2p or Zn 2p shell and out of the cell, while the valence electrons relax, without spin, and the atoms and the other core electrons are held. That cost less the 1s level's depth is set against its mean over eight O, or two atoms of that metal, drawn at random from the perfect cell, and the difference is added to the initial-state shift. A defect's cell is aligned with the perfect one on the levels of the half of the atoms that lie furthest from the defect. The atoms described are any hydroxyl's O, the nearest metal to any H on metal and, where electrons are trapped, the nearby metal or pair of metals whose spheres gain most s electrons in r²SCAN. Beside an H, those must also match the metals that hold the electrons in our DFT code. If that leaves no O or no metal, the most changed one is added, which is that within 4 Å whose 1s level the defect moves most, up or down. In, Ga and Zn count as bonded to O within 2.65, 2.35 and 2.5 Å, and to H within 2.45, 2.2 and 2.25, and H to O within 1.3.", "film's_making": "The film is modelled by 7 cubic, periodic and stoichiometric cells of 162 atoms, with no surface and no hydrogen of their own. A learned potential cooled each from a melt, at 10 K/ps from 1,900 to 700 K, at no pressure. 1 more of this film's cells was dropped for beginning to crystallise. r²SCAN relaxed the cells to zero pressure, though a cube keeps a shear stress of about 1 GPa, and aged them: it put a vacancy (neutral, and +2) or a proton at each O, or a hydride beside each metal atom, relaxed, undid that and relaxed again, and kept any form that was over 0.04 eV lower with no O–O or metal–metal bond. A wider search can still find lower ones. A sputtered or ALD film isn't made so, and its structure may differ.", "known_errors": "An initial-state shift can have the wrong sign beside a defect: in our first 450 or so defects, r²SCAN's hole added 0.4 to 1.0 eV at a hydroxyl, and took 0.3 to 1.0 eV from a metal with trapped electrons, 0.2 ± 0.1 from a hydride's metal and 0.1 ± 0.2 from an O beside a vacancy. Beside a charged defect that was alone, with no free carriers, the shifts would be roughly 0.2 eV higher for each positive charge and lower for each negative one, which can be 100% of them, and that isn't added. The few drawn atoms leave the zero of the shifts with a hole unsure by about 0.04 eV, or 8% of a shift of 0.5 eV. In five defects' cells, a cutoff of 600 eV or four k-points moved r²SCAN's shifts by at most 0.01 eV, or 2% of their mean size. Between gases, such shifts were within about 5% of those of PySCF with all electrons, though each metal had only two or three gases. No larger cell was tried, and no second code has repeated a film.", "lab_check": "Against hydroxyls' measured O 1s shifts in eight crystalline hydroxides and oxyhydroxides, r²SCAN's were 14% (0.16 eV) off on average, mostly too small, which passes our bar of 25%. LAK's and HSE06's were 12% off. In amorphous InGaZnO₄, ZnGa₂O₄ and ZnAl₂O₄, seven separations of O 1s from a metal's line, less the same in that metal's own oxide, were 92% (0.23 eV) off in r²SCAN, which misses that bar, though the sources themselves scatter by 0.1 to 0.3 eV. The shifts of metal–metal bonds in GaSe and InSe had the right sign and were 33% too small, but are too few for a test. No shift at a vacancy or a hydride was checked.", "series": "XPS shifts: oxygen vacancies in amorphous In–Ga–Zn oxide (In:Ga:Zn = 5:1:6)", "cell": {"name": "cell 2, site 133", "atoms_with_no_defect": "In30 Ga6 Zn36 O90", "side_Å": 12.76, "film's_density_g/cm³": 6.14}, "charge": "0", "metals_about_the_vacant_site_in_the_perfect_film": "In2Zn2", "atoms_within_4_Å_of_the_defect_or_described_below,_by_their_numbers_in_this_cell,_xyz_in_Å": "the vacant site: 0.00 0.00 0.00; Zn 40: 1.13 -1.32 0.19; In 5: -1.77 -0.36 -0.38; In 11: -0.25 0.11 2.00; Zn 51: 0.66 2.31 0.13; O 114: 1.65 -1.30 -1.71; O 97: -1.70 1.55 1.46; O 125: 1.34 1.56 1.81; O 96: 2.08 1.93 -1.16; O 100: -1.65 -2.27 -1.31; Zn 53: -0.07 -1.92 -2.45; O 106: -1.13 -2.00 2.14; O 157: 2.73 -1.03 1.24; O 91: -2.47 0.94 -1.88; In 7: 1.68 0.60 -2.71; O 142: 1.17 -3.16 0.79; O 77: -0.15 3.30 -1.35; O 94: -0.10 -0.29 -3.61; O 108: -3.48 -0.66 0.82; Zn 37: 3.07 0.62 2.10", "atoms": [{"line": "O 1s of atom 114", "is": "the most changed O within 4 Å", "neighbours_(and_how_many_O_each_metal_has)": "Zn at 1.96 Å (3 O), Zn at 1.97 Å (4 O), In at 2.11 Å (5 O), In at 2.16 Å (5 O)", "from_the_defect_Å": 2.71, "in_the_perfect_film": "Zn at 1.97 Å (4 O), Zn at 1.97 Å (4 O), In at 2.09 Å (5 O), In at 2.15 Å (5 O)", "moved_from_there_Å": 0.15, "initial-state_shift_in_r²SCAN_eV": 0.89, "of_which_the_change_from_the_perfect_film_eV": 0.2, "shift_with_the_hole_eV": {"r²SCAN": 0.87, "LAK": 0.85, "HSE06": 0.91}}, {"line": "In 3d of atom 5", "is": "a metal with a share of the trapped electrons", "neighbours": "O at 2.10, 2.10 and 2.13 Å; nearest metal In at 2.86 Å", "from_the_defect_Å": 1.85, "in_the_perfect_film": "O at 2.05, 2.06, 2.08 and 2.10 Å; nearest metal In at 3.11 Å", "moved_from_there_Å": 0.24, "s_electrons_gained_in_r²SCAN": 0.07, "initial-state_shift_in_r²SCAN_eV": 0.56, "of_which_the_change_from_the_perfect_film_eV": 0.33, "shift_with_the_hole_eV": {"r²SCAN": -0.03, "LAK": -0.05, "HSE06": -0.03}}, {"line": "In 3d of atom 11", "is": "a metal with a share of the trapped electrons", "neighbours": "O at 2.07, 2.11, 2.16 and 2.29 Å; nearest metal Zn at 2.69 Å", "from_the_defect_Å": 2.02, "in_the_perfect_film": "O at 2.06, 2.07, 2.15, 2.16 and 2.24 Å; nearest metal Zn at 2.92 Å", "moved_from_there_Å": 0.21, "s_electrons_gained_in_r²SCAN": 0.06, "initial-state_shift_in_r²SCAN_eV": 0.6, "of_which_the_change_from_the_perfect_film_eV": 0.28, "shift_with_the_hole_eV": {"r²SCAN": 0.11, "LAK": 0.08, "HSE06": 0.09}}], "other_atoms_within_4_Å": {"columns": "the atom (and its neighbours), its distance from the defect in Å, its initial-state shift in r²SCAN, and the change in that from the perfect film, in eV", "rows": ["Zn 40 (3 O, was 4 O) 1.74 0.92 0.91", "Zn 51 (4 O) 2.40 0.52 0.46", "O 97 (In3) 2.72 -0.12 0.11", "O 125 (InGaZn2) 2.74 0.39 0.00", "O 96 (InGaZn) 3.06 -0.26 0.08", "O 100 (InZn3, was InZn2) 3.10 0.13 -0.11", "Zn 53 (4 O) 3.12 0.39 0.02", "O 106 (In3Zn) 3.14 0.10 -0.15", "O 157 (Zn4) 3.18 0.03 0.04", "O 91 (In3Zn) 3.24 0.34 -0.03", "In 7 (5 O) 3.25 0.54 0.03", "O 142 (In2Zn2) 3.46 -0.38 -0.12", "O 77 (InGaZn2) 3.57 0.14 0.00", "O 94 (In2Zn2) 3.63 0.66 0.00", "O 108 (In2Zn2) 3.63 0.03 -0.12", "Zn 37 (4 O) 3.77 -0.66 0.02"]}, "initial-state_shifts_in_r²SCAN_of_the_cell's_89_O": {"mean_change_from_the_perfect_film_of_the_12_within_4_Å_eV": -0.01, "greatest_eV": {"here": 0.89, "at_the_same_sites_in_the_perfect_film": 0.75}, "number_over_+0.8_eV": {"here": 1, "at_the_same_sites_in_the_perfect_film": 0}}, "mean_seconds_for_one_hole_on_16_vCPUs,_with_the_last_two_starting_from_r²SCAN's_orbitals": {"the start in PBEsol": 210, "r²SCAN": 441, "LAK": 479, "HSE06": 2556}, "run_times": ["r²SCAN ground state, with core levels and field gradients, in VASP, 2 runs (161 to 162 atoms): 534 to 599 s each on 16 vCPUs (AMD EPYC).", "single points with a core hole in r²SCAN, then LAK, then HSE06, in VASP, 3 runs (161 atoms): 3,598 to 3,852 s each on 16 vCPUs (AMD EPYC, Intel Xeon).", "LAK ground state, with core levels and field gradients, in VASP (161 atoms): 1,005 s on 16 vCPUs (AMD EPYC).", "HSE06 ground state, with core levels and field gradients, in VASP (161 atoms): 2,915 s on 16 vCPUs (AMD EPYC)."]}